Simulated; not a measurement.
{"material": "In(101) on HfSi₂(111) (C49 structure)", "family": "metal films on silicides and a germanide", "design": {"metal": "In(101)", "substrate": "HfSi2(111)"}, "interface": "In(101) on HfSi₂(111) (C49 structure)", "metal_structure": "body-centred tetragonal", "model": "A clean film on a clean face, at 0 K. It is strained to a common cell with at least six of its atoms to a layer, and never to a smaller one or a multiple of that, even where the two lattices match, so it usually meets the face at many different sites. The work of adhesion is the work to part them, or twice the metal's surface energy if that is less. The contact angle follows from it by the Young–Dupré equation.", "method": "r²SCAN+rVV10 with PAW at 450 eV, in the DFT code. The learned potential PET-MAD searched for the face's reconstruction and the film's placing, and DFT relaxed the lowest that it found, with the ceramic's lower half held and the film's outer layers rigid. There is no dipole correction. Each material's crystal and surface energy, and an insulator's band edges, were calculated once beforehand, and aren't among this design's timed runs.", "check_against_measurements": {"summary": "No measurement of wetting was found for these crystals, so the values are unchecked. On insulating oxides and halides, the same method's changes were 0.73 J/m² off, against 0.84 for predicting none.", "properties": {}}, "caution": "Some of these results are doubtful; see the notes after them.", "work_of_adhesion_J_per_m2": 1.03, "work_to_part_J_per_m2": 1.4, "work_to_part_before_sides_relax_J_per_m2": 1.63, "work_to_part_by_PET_MAD_J_per_m2": 1.07, "given_back_as_sides_relax_J_per_m2": {"film": 0.16, "ceramic": 0.07}, "contact_angle_degrees": 0, "metal_surface_energy_J_per_m2": 0.52, "ceramic_surface_energy_mean_of_both_faces_J_per_m2": 1.94, "first_layer_above_highest_ceramic_atom_angstrom": 2.02, "first_layer_to_nearest_ceramic_atom": {"In–Si": {"least_angstrom": 2.71, "mean_angstrom": 2.85, "film_atoms": 12, "film_atoms_near_the_least": 10, "near_means_within_angstrom": 0.35}, "In–Hf": {"least_angstrom": 3.12, "mean_angstrom": 3.66, "film_atoms": 12, "film_atoms_near_the_least": 7, "near_means_within_angstrom": 0.35}}, "in_the_top_angstrom_of_a_cell_of_the_bare_face": "3 Si and 1 Hf", "area_angstrom2": 114.0, "film_principal_strains": [0.0199, -0.0191], "angle_as_laid_between_film_shortest_in_plane_bond_and_face_shortest_repeat_degrees": 48.8, "k_mesh": [3, 2, 1], "crystals": ["HfSi₂ is indexed in Cmcm, with a = 3.652 Å, b = 14.527 Å, c = 3.636 Å, as DFT relaxed it. It started from the Crystallography Open Database's entry 1538646, which PET-MAD relaxed first."], "structure_relaxed_by_PET_MAD": {"cell_angstrom": [[-8.38, -5.075, 0.0], [5.709, -10.151, 0.0], [0.0, 0.0, 30.847]], "elements": ["Si", "Si", "Si", "Hf", "Hf", "Hf", "Hf", "Hf", "Hf", "Si", "Si", "Si", "Si", "Si", "Si", "Si", "Si", "Si", "Si", "Si", "Si", "Hf", "Hf", "Hf", "Hf", "Hf", "Hf", "Si", "Si", "Si", "Si", "Si", "Si", "Si", "Si", "Si", "Si", "Si", "Si", "Hf", "Hf", "Hf", "Hf", "Hf", "Hf", "Si", "Si", "Si", "Si", "Si", "Si", "Si", "Si", "Si", "Si", "Si", "Si", "Hf", "Hf", "Hf", "Hf", "Hf", "Hf", "Si", "Si", "Si", "Si", "Si", "Si", "Si", "Si", "Si", "In", "In", "In", "In", "In", "In", "In", "In", "In", "In", "In", "In", "In", "In", "In", "In", "In", "In", "In", "In", "In", "In", "In", "In", "In", "In", "In", "In", "In", "In", "In", "In", "In", "In", "In", "In", "In", "In", "In", "In", "In", "In", "In", "In", "In", "In", "In", "In"], "positions_angstrom": [[-1.047, -5.669, 5.5], [-0.157, -0.594, 5.5], [-1.937, -10.744, 5.5], [-2.273, -8.102, 5.962], [-1.383, -3.026, 5.962], [-3.164, -13.177, 5.962], [1.42, -4.864, 6.672], [-6.069, -4.864, 6.672], [0.53, -9.94, 6.672], [1.228, -2.225, 6.435], [-0.553, -12.376, 6.435], [0.337, -7.3, 6.435], [-3.959, -6.479, 7.382], [2.64, -11.555, 7.382], [3.531, -6.479, 7.382], [-4.429, -9.022, 7.366], [-3.539, -3.947, 7.366], [3.06, -9.022, 7.366], [-0.208, -3.2, 8.247], [-1.988, -13.35, 8.247], [-1.098, -8.275, 8.247], [-1.446, -5.623, 8.323], [-0.556, -0.548, 8.323], [-2.336, -10.699, 8.323], [-6.022, -7.407, 9.064], [0.577, -12.482, 9.064], [1.467, -7.407, 9.064], [1.248, -4.766, 9.253], [-6.242, -4.766, 9.253], [0.358, -9.841, 9.253], [-3.964, -9.083, 9.964], [-3.073, -4.007, 9.964], [3.526, -9.083, 9.964], [-3.526, -6.544, 9.966], [3.073, -11.619, 9.966], [-4.416, -11.619, 9.966], [-7.795, -5.81, 10.747], [-1.218, -10.874, 10.739], [-0.305, -5.8, 10.748], [-1.469, -8.212, 10.931], [-0.583, -3.146, 10.934], [-2.36, -13.296, 10.923], [2.37, -4.978, 11.655], [-5.142, -4.982, 11.657], [1.482, -10.044, 11.646], [-6.41, -7.42, 11.822], [0.253, -12.476, 11.742], [1.156, -7.398, 11.768], [-3.114, -6.626, 12.513], [-2.199, -1.529, 12.472], [-3.95, -11.674, 12.498], [-3.531, -9.173, 12.506], [-2.673, -4.092, 12.49], [3.951, -9.149, 12.503], [0.203, -3.229, 13.735], [-1.201, -13.436, 13.511], [-0.317, -8.394, 13.512], [0.312, -0.63, 13.374], [-1.418, -10.798, 13.35], [-0.61, -5.74, 13.356], [-5.147, -7.622, 14.15], [1.479, -12.644, 14.073], [2.388, -7.527, 14.118], [1.804, -4.87, 14.379], [-5.512, -4.934, 14.495], [1.173, -9.992, 14.429], [-2.947, -9.205, 14.949], [-2.148, -4.102, 14.974], [4.416, -9.209, 14.953], [-2.594, -6.745, 14.935], [-1.724, -1.66, 14.925], [-3.312, -11.91, 14.939], [-7.443, -4.863, 16.587], [-9.915, -6.43, 17.641], [-6.973, -7.902, 16.756], [-4.963, -10.367, 16.544], [-12.708, -8.904, 16.898], [-9.368, -9.557, 17.534], [-8.241, -11.974, 16.246], [-5.899, -13.884, 16.961], [-4.184, -6.737, 17.209], [-10.071, -14.094, 17.416], [-7.771, -16.207, 16.894], [-2.176, -12.201, 17.49], [-5.79, -6.011, 19.905], [-8.294, -7.893, 20.036], [-5.683, -9.573, 19.391], [-2.978, -10.91, 20.07], [-11.327, -9.366, 19.914], [-8.351, -11.312, 19.92], [-5.558, -12.848, 19.783], [-2.856, -14.544, 19.851], [-11.373, -12.693, 19.944], [-8.422, -14.492, 19.986], [-5.787, -16.161, 20.095], [-8.433, -17.937, 19.876], [-6.818, -4.02, 22.648], [-9.612, -5.712, 22.648], [-6.788, -7.404, 22.648], [-3.964, -9.096, 22.648], [-12.405, -7.404, 22.648], [-9.581, -9.096, 22.648], [-6.757, -10.788, 22.648], [-3.933, -12.479, 22.648], [-12.374, -10.788, 22.648], [-9.55, -12.479, 22.648], [-6.727, -14.171, 22.648], [-9.52, -15.863, 22.648], [-7.647, -5.876, 25.347], [-10.44, -7.568, 25.347], [-7.616, -9.26, 25.347], [-4.792, -10.952, 25.347], [-13.233, -9.26, 25.347], [-10.41, -10.952, 25.347], [-7.586, -12.644, 25.347], [-4.762, -14.336, 25.347], [-4.823, -7.568, 25.347], [-10.379, -14.336, 25.347], [-7.555, -16.027, 25.347], [-1.969, -12.644, 25.347]]}, "structure_relaxed_by_DFT": {"cell_angstrom": [[-8.38, -5.075, 0.0], [5.709, -10.151, 0.0], [0.0, 0.0, 30.847]], "elements": ["Si", "Si", "Si", "Hf", "Hf", "Hf", "Hf", "Hf", "Hf", "Si", "Si", "Si", "Si", "Si", "Si", "Si", "Si", "Si", "Si", "Si", "Si", "Hf", "Hf", "Hf", "Hf", "Hf", "Hf", "Si", "Si", "Si", "Si", "Si", "Si", "Si", "Si", "Si", "Si", "Si", "Si", "Hf", "Hf", "Hf", "Hf", "Hf", "Hf", "Si", "Si", "Si", "Si", "Si", "Si", "Si", "Si", "Si", "Si", "Si", "Si", "Hf", "Hf", "Hf", "Hf", "Hf", "Hf", "Si", "Si", "Si", "Si", "Si", "Si", "Si", "Si", "Si", "In", "In", "In", "In", "In", "In", "In", "In", "In", "In", "In", "In", "In", "In", "In", "In", "In", "In", "In", "In", "In", "In", "In", "In", "In", "In", "In", "In", "In", "In", "In", "In", "In", "In", "In", "In", "In", "In", "In", "In", "In", "In", "In", "In", "In", "In", "In", "In"], "positions_angstrom": [[-1.047, -5.669, 5.5], [-0.157, -0.594, 5.5], [-1.937, -10.744, 5.5], [-2.273, -8.102, 5.962], [-1.383, -3.026, 5.962], [-3.164, -13.177, 5.962], [1.42, -4.864, 6.672], [-6.069, -4.864, 6.672], [0.53, -9.94, 6.672], [1.228, -2.225, 6.435], [-0.553, -12.376, 6.435], [0.337, -7.3, 6.435], [-3.959, -6.479, 7.382], [2.64, -11.555, 7.382], [3.531, -6.479, 7.382], [-4.429, -9.022, 7.366], [-3.539, -3.947, 7.366], [3.06, -9.022, 7.366], [-0.208, -3.2, 8.247], [-1.988, -13.35, 8.247], [-1.098, -8.275, 8.247], [-1.446, -5.623, 8.323], [-0.556, -0.548, 8.323], [-2.336, -10.699, 8.323], [-6.022, -7.407, 9.064], [0.577, -12.482, 9.064], [1.467, -7.407, 9.064], [1.248, -4.766, 9.253], [-6.242, -4.766, 9.253], [0.358, -9.841, 9.253], [-3.964, -9.083, 9.964], [-3.073, -4.007, 9.964], [3.526, -9.083, 9.964], [-3.526, -6.544, 9.966], [3.073, -11.619, 9.966], [-4.416, -11.619, 9.966], [-7.791, -5.793, 10.772], [-1.198, -10.868, 10.752], [-0.3, -5.793, 10.758], [-1.458, -8.214, 10.913], [-0.575, -3.14, 10.916], [-2.351, -13.288, 10.913], [2.359, -4.951, 11.668], [-5.148, -4.965, 11.658], [1.47, -10.028, 11.648], [-6.404, -7.389, 11.831], [0.262, -12.457, 11.75], [1.148, -7.379, 11.778], [-3.102, -6.618, 12.493], [-2.192, -1.524, 12.46], [-3.956, -11.666, 12.491], [-3.531, -9.162, 12.493], [-2.669, -4.09, 12.474], [3.953, -9.144, 12.5], [0.351, -3.22, 13.634], [-1.169, -13.414, 13.505], [-0.314, -8.369, 13.525], [0.32, -0.607, 13.425], [-1.397, -10.788, 13.388], [-0.576, -5.722, 13.381], [-5.114, -7.607, 14.153], [1.5, -12.638, 14.083], [2.387, -7.517, 14.126], [1.84, -4.857, 14.424], [-5.501, -4.918, 14.49], [1.196, -9.97, 14.427], [-2.964, -9.202, 14.947], [-2.166, -4.106, 14.947], [4.401, -9.206, 14.996], [-2.554, -6.732, 14.928], [-1.725, -1.659, 14.901], [-3.328, -11.902, 14.919], [-7.371, -4.884, 16.615], [-9.898, -6.289, 17.57], [-6.866, -7.921, 16.862], [-4.901, -10.38, 16.602], [-12.695, -8.861, 16.921], [-9.407, -9.414, 17.455], [-8.166, -11.834, 16.31], [-5.94, -13.854, 16.976], [-4.107, -6.718, 17.199], [-10.061, -14.042, 17.407], [-7.839, -16.171, 16.854], [-2.179, -12.228, 17.475], [-5.765, -6.019, 19.87], [-8.257, -7.932, 19.987], [-5.721, -9.705, 19.493], [-2.918, -10.903, 20.049], [-11.251, -9.408, 19.929], [-8.416, -11.404, 19.795], [-5.506, -12.883, 19.832], [-2.812, -14.59, 19.858], [-11.404, -12.73, 19.953], [-8.338, -14.572, 19.91], [-5.702, -16.231, 20.08], [-8.379, -17.969, 19.853], [-6.844, -3.982, 22.639], [-9.637, -5.673, 22.639], [-6.813, -7.365, 22.639], [-3.989, -9.057, 22.639], [-12.43, -7.365, 22.639], [-9.606, -9.057, 22.639], [-6.782, -10.749, 22.639], [-3.959, -12.441, 22.639], [-12.4, -10.749, 22.639], [-9.576, -12.441, 22.639], [-6.752, -14.132, 22.639], [-9.545, -15.824, 22.639], [-7.672, -5.838, 25.338], [-10.465, -7.53, 25.338], [-7.642, -9.221, 25.338], [-4.818, -10.913, 25.338], [-13.259, -9.221, 25.338], [-10.435, -10.913, 25.338], [-7.611, -12.605, 25.338], [-4.787, -14.297, 25.338], [-4.848, -7.53, 25.338], [-10.404, -14.297, 25.338], [-7.58, -15.989, 25.338], [-1.994, -12.605, 25.338]]}, "work_of_adhesion_is_capped": "The calculated work to part is larger than the metal's own work of cohesion, so the work of adhesion is the latter. The work to part is the interface's, and a margin of under about 0.1 J/m² doesn't settle which would break first.", "notes_on_the_results": {"warnings": ["The first layer's atoms have moved sideways against one another by 0.8 Å in rms, so that layer has turned or rearranged under the rest of the film, and the results are for that structure. In PET-MAD this placing takes 1.07 J/m² to part, against a median of 1.05 for all 16."]}, "run_times": ["search of a film's placings with PET-MAD (120 atoms): 108 s on 16 vCPUs (AMD EPYC).", "r²SCAN+rVV10 relaxation of a slab, 5 runs (48 to 120 atoms): 43 to 480 s each on 16 vCPUs (AMD EPYC)."]}